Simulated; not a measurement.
{"formula": "GeSi3", "space_group": "P-4m2", "property": "core-level shift in X-ray photoemission", "of": {"line": "Si 2p", "reference": "silicon, in space group 227"}, "method": {"name": "r²SCAN without spin–orbit coupling, with a core electron taken out of one atom in a supercell of 32 atoms, and the valence electrons relaxed (ΔSCF). Our own script subtracts the reference crystal's result", "program": "VASP 6.6.1, with our DFT code and pydefect 0.10.1 for a charged supercell's images", "known_error": "In our tests on 31 lines of mostly covalent crystals with a gap and no oxygen or halogen, it missed the measured shifts by 0.3 eV on average, usually too high, and by about 0.9 in diamond, AlN and ZnS, while in ionic oxides most shifts were about 1 eV too high."}, "notes": ["The hole leaves the supercell charged. The screening part includes a correction of +0.19 eV for its periodic images, with the electrons' permittivity of 12.3 that our DFT code gives in r²SCAN.", "Counted from the valence band's top, as the known error's measurements of such crystals are too, a shift tells as much of that top as of the atom's charge. Counted from the Fermi level, as most spectra are, the line would lie higher by up to that top's real distance from the conduction band. The top is r²SCAN's, whose error differs between kinds of state, so a small shift between two crystals with unlike tops may be the functional's.", "The reference is counted from its valence band's top, so the shift is higher than it would be from its Fermi level, by up to its gap. The reference's hole is corrected for its periodic images, and that is subtracted with it.", "The sites of Si are numbered as the structure lists them, and a value without a site is the mean over its atoms.", "A positive shift is a higher binding energy than the reference's. The initial-state part is from the level's depth in the ground state, and the screening part is positive where the hole is screened less well than in the reference. Satellites, vibrations and surfaces are left out.", "The level's depth is from the crystal's own cell, and the screening part from two runs of the supercell with the same settings, with the hole and without. There the hole's atom is a species of its own, and the others may have softer PAW files.", "The reference was calculated at its measured structure."], "values": {"binding_energy_from_the_valence_band_top_eV": 99.0, "binding_energy_shift_eV": 0.21, "initial_state_part_eV": 0.27, "screening_part_eV": -0.06, "binding_energy_from_the_valence_band_top_by_site_eV": {"Si1": 98.96, "Si2": 99.02}, "binding_energy_shift_by_site_eV": {"Si1": 0.17, "Si2": 0.23}, "initial_state_part_by_site_eV": {"Si1": 0.18, "Si2": 0.31}, "screening_part_by_site_eV": {"Si1": -0.01, "Si2": -0.08}, "counted_from": "the valence band's top", "reference_counted_from": "the valence band's top"}, "structure": {"cell": {"a": 3.885, "c": 5.493}, "sites": [["Ge", "1a", 0, 0, 0], ["Si", "1c", 0.5, 0.5, 0.5], ["Si", "2g", 0, 0.5, 0.2549]], "relaxed_in": "r²SCAN", "starting_structure": "an ordered model of a disordered alloy, made by putting other elements into a structure from the Materials Project or the Crystallography Open Database and relaxing it with the learned potential PET-OMat"}, "ground_state": {"method": "r²SCAN", "program": "our DFT code", "energy_above_hull_meV_per_atom": 8, "magnetic_order": "none"}, "notes_on_the_results": {"notes": ["The remaining notes are on the crystal's structure and ground state.", "At its size, the gap in r²SCAN is typically 20 to 40% too narrow, by our tests, and can be under half the real one."]}, "run_times": {"this_property": ["Our DFT code, r²SCAN DFPT permittivity and Born charges with their ground state, 2 runs: 3 s (2 atoms, 9×9×9 k-mesh, further k-points of its own for the field's response) and 27 s (4 atoms, 392 k-points, 2,304-point k-mesh for the density and further k-points of its own for the field's response) on 4 vCPUs (AMD EPYC).", "pydefect, image-charge correction, 2 runs: 2 s each on 4 vCPUs (AMD EPYC).", "Its runs, timed or not, include those on its reference."]}}